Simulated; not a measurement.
{"formula": "TlInMo2O8", "space_group": "Pnma", "property": "relaxed structure and formation energy", "method": {"name": "r²SCAN", "program": "our DFT code", "known_error": "On oxides and halides in our tests, it missed measured formation enthalpies by 0.07 eV per atom and volumes by 1% on average. Its competing phases and elements may have used any of our builds. Put on one zero, their energies agreed within 0.13 meV per atom in nine of ten, but about one magnetic run in fifty ended in another state."}, "notes": ["The values with spin–orbit coupling rest on a further run, with no atom moved. All the others leave it out. In our tests on six compounds, our DFT code and VASP differed by 0.01 eV per atom on average in the coupling's effect on the formation energy.", "The hull is built from a list of measured and predicted phases of these elements, in the same method. Most of those were relaxed by a learned potential and then loosely by DFT, which in a few left the potential's cell as it was.", "In our tests the cohesive energies of 22 transition metals missed by 0.4 eV per atom on average, and a compound carries its elements' errors in proportion.", "Without spin–orbit coupling, which lowers free atoms of Tl, Pb, Bi and Po, the cohesive energy is too high.", "A label such as Mo1 counts that element's sites, in the structure's order.", "Our list of phases has no other structure of this formula, so none was compared.", "In a wide-gap oxide of Ti, V, Nb, Ta, Mo or W, the gap in r²SCAN is typically 0 to 15% below the measured edge of absorption, by our tests."], "values": {"formation_energy_eV_per_atom": -1.962, "energy_above_hull_meV_per_atom": 0, "cohesive_energy_eV_per_atom": 5.17, "band_gap_eV": 4.07, "gap_is_direct": false, "least_direct_gap_eV": 4.2, "density_g_per_cm3": 5.35, "volume_Å3_per_atom": 16.54, "magnetic_order": "none", "formation_energy_with_spin_orbit_eV_per_atom": -1.944, "band_gap_with_spin_orbit_eV": 4.06, "least_direct_gap_with_spin_orbit_eV": 4.19, "dimensions_of_bonding": 3, "is_polar": false, "nearest_neighbours_Å": {"Mo–O": 1.72, "In–O": 2.13, "Tl–O": 2.63}, "neighbours": {"Tl": "5 O (1 at 2.63, 2 at 3.00 and 2 at 3.03 Å) [2 more O at 3.20 Å]", "In": "6 O (2 at 2.13 and 4 at 2.15 Å) [InO₆ octahedron, angles 85 to 93°]", "Mo1 and Mo2": "4 O at 1.72 to 1.79 Å [MoO₄ tetrahedron]", "O1": "1 Mo at 1.72 Å and 1 Tl at 2.63 Å (Mo–O–Tl 139°)", "O2 and O4": "1 Mo at 1.76 to 1.78 Å and 1 In at 2.13 Å (Mo–O–In 147 to 154°)", "O3": "1 Mo at 1.72 Å", "O5 and O6": "1 Mo at 1.79 Å, 1 In at 2.15 Å (Mo–O–In 138 to 147°) and 1 Tl at 3.00 to 3.03 Å"}, "shortest_distances_of_other_pairs_Å": {"In–Mo": 3.69, "Tl–Mo": 3.78}, "lowest_mixture_of_other_formulas": [{"formula": "In2Mo3O12", "space_group": "P2_1/c", "share_of_atoms": 0.567, "formation_energy_eV_per_atom": -2.044, "structure_is_from": "the Materials Project"}, {"formula": "Tl5InMo4O16", "space_group": "C2/c", "share_of_atoms": 0.433, "formation_energy_eV_per_atom": -1.812, "structure_is_by_analogy": true}], "energy_above_that_mixture_meV_per_atom": -19}, "structure": {"cell": {"a": 15.113, "b": 5.873, "c": 8.946}, "sites": [["Tl", "4c", 0.1254, 0.25, 0.0675], ["In", "4c", 0.3885, 0.25, 0.192], ["Mo", "4c", 0.2182, 0.25, 0.4966], ["Mo", "4c", 0.4641, 0.25, 0.7874], ["O", "4c", 0.1374, 0.25, 0.3612], ["O", "4c", 0.3218, 0.25, 0.4014], ["O", "4c", 0.3607, 0.25, 0.7067], ["O", "4c", 0.4572, 0.25, 0.984], ["O", "8d", 0.0231, 0.0048, 0.7786], ["O", "8d", 0.2027, 0.5024, 0.605]], "relaxed_in": "r²SCAN", "before_relaxation": {"source": "a calculated one from the Materials Project", "space_group": "Pnma", "cell": {"a": 15.196, "b": 6.008, "c": 9.001}, "sites": [["Tl", "4c", 0.1269, 0.25, 0.0536], ["In", "4c", 0.3923, 0.25, 0.197], ["Mo", "4c", 0.2175, 0.25, 0.4988], ["Mo", "4c", 0.4618, 0.25, 0.7889], ["O", "4c", 0.1413, 0.25, 0.3543], ["O", "4c", 0.3255, 0.25, 0.4093], ["O", "4c", 0.354, 0.25, 0.7199], ["O", "4c", 0.4626, 0.25, 0.9878], ["O", "8d", 0.0191, 0.0058, 0.7841], ["O", "8d", 0.1975, 0.5014, 0.606]]}}, "notes_on_the_results": {"notes": ["DFT reaches this structure both by itself and after a learned potential has taken the relaxation's first steps. No distortion of lower symmetry was looked for, except any that an order of spins or orbitals brings, so the crystal may be unstable against one.", "Through its 5 O, Tl shares edges with 2 In, and corners with 5 Mo. Through its 6 O, In shares edges with 2 Tl, and corners with 6 Mo. Through its 4 O, Mo1 shares corners with 3 Tl and 3 In. Through its 4 O, Mo2 shares corners with 2 Tl and 3 In.", "The formation energy is relative to hcp Tl, tetragonal In, bcc Mo and O₂ molecules.", "The relaxed crystal is itself among the listed phases, one from the Materials Project, and the Materials Project or the COD lists a sample in its space group.", "No moments survive from a start with parallel spins.", "The band gap is indirect, from Γ to a point near k = (0, 0.46, 0). The least direct gap lies at a point near k = (0, 0.43, 0.11). Here k is in the reciprocal axes of the conventional cell."]}, "run_times": {"relaxation_and_ground_state": ["The learned potential PET-MAD, first guess at the structure, which DFT may not use (48 atoms): 19 s on 4 vCPUs (AMD EPYC).", "Our DFT code, r²SCAN single point, 2 runs (48 atoms, 12 k-points, spin-polarised): 13 to 15 s each on 16 vCPUs.", "Our DFT code, r²SCAN single point (48 atoms, 8 k-points): 18 s on 4 vCPUs (AMD EPYC).", "Our DFT code, r²SCAN relaxation, 4 runs (48 atoms): from 14 s (8 k-points, 6 steps) to 28 s (12 k-points, 9 steps) on 16 vCPUs (AMD EPYC), summing to 79 s.", "Our DFT code, r²SCAN single point with band energies, 3 runs (48 atoms, 12 k-points): from 12 s (bands at 15 k-points) to 21 s (bands at 37 k-points) on 16 vCPUs (AMD EPYC), summing to 45 s.", "Our DFT code, r²SCAN+SOC single point with band energies (48 atoms, 8 k-points, bands at 15 k-points): 40 s on 16 vCPUs (AMD EPYC).", "Together these used 54 vCPU-minutes."]}}